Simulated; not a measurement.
{"formula": "NiIrSi2", "space_group": "Pmc2_1", "property": "plasma frequency and Fermi velocity", "method": {"name": "r²SCAN", "program": "The DFT code and BoltzTraP2 26.3.1", "known_error": "In our tests on 28 metals, its plasma frequencies missed the measured ones by 13% in the median and were mostly too high, most of all in the magnets Fe and FeSn, at 1.7 and 2.6 times the measured."}, "notes": ["BoltzTraP2 interpolated the bands from 330 irreducible k-points. The sums over the Fermi surface are at 300 K, without spin–orbit coupling. The plasma frequency is Drude's, unscreened. All electrons are taken to have one mean free path λ, which isn't calculated. Correlations that make electrons heavier are left out."], "structure": {"cell": {"a": 3.312, "b": 5.906, "c": 5.368}, "sites": [["Ni", "2a", 0, 0.0481, 0], ["Ir", "2b", 0.5, 0.4373, 0.0059], ["Si", "2a", 0, 0.3131, 0.3227], ["Si", "2b", 0.5, 0.1684, 0.6786]], "relaxed_in": "r²SCAN", "starting_structure": "a calculated one from the Open Quantum Materials Database"}, "values": {"plasma_frequency_eV": 3.69, "rms_fermi_velocity_1e5_m_per_s": 4.7, "resistivity_times_mean_free_path_1e-16_ohm_m2": 17.7, "lowest_plasma_frequency_eV": 2.57, "highest_plasma_frequency_eV": 4.2, "resistivity_times_mean_free_path_along_best_axis_1e-16_ohm_m2": 12.8, "resistivity_times_mean_free_path_along_worst_axis_1e-16_ohm_m2": 37.9}, "ground_state": {"method": "r²SCAN", "program": "dft", "energy_above_hull_meV_per_atom": 29, "magnetic_order": "none"}, "notes_on_the_results": {"notes": ["The plasma frequency is 4.20 eV along c, 4.08 along a and 2.57 along b, with a root mean square of 3.69. On their own k-mesh, these sums have 0.31 states per eV and atom at the Fermi level.", "The resistivity times λ is 12.8 × 10⁻¹⁶ Ω m² along c, 15.3 along a and 37.9 along b, with a harmonic mean of 17.7.", "The remaining notes are on the crystal's structure and ground state.", "Another structure of this formula, one from our own calculations in space group Pmn2_1, lies 29 meV per atom below the crystal."]}, "run_times": {"this_property": ["r²SCAN single point with band energies (8 atoms, 432 k-points, bands at 140 k-points): 18 s on 4 vCPUs (AMD EPYC).", "r²SCAN single point with band energies, 2 runs (8 atoms, 432 k-points): 9 s (bands at 330 k-points) and 13 s (bands at 320 k-points) on 16 vCPUs (AMD EPYC).", "BoltzTraP2, band interpolation and Boltzmann transport, 2 runs (8 atoms, 4 bands): 4 s (140 irreducible k-points) and 4 s (330 irreducible k-points) on 4 vCPUs (AMD EPYC).", "Together these used 7.6 vCPU-minutes."]}}